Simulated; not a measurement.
{"formula": "AgPdTeO6", "space_group": "P-31c", "property": "plasma frequency and Fermi velocity", "method": {"name": "r²SCAN", "program": "The DFT code and BoltzTraP2 26.3.1", "known_error": "In our tests on 28 metals, its plasma frequencies missed the measured ones by 13% in the median and were mostly too high, most of all in the magnets Fe and FeSn, at 1.7 and 2.6 times the measured."}, "notes": ["BoltzTraP2 interpolated the bands from 5980 irreducible k-points. The sums over the Fermi surface are at 300 K, without spin–orbit coupling. The plasma frequency is Drude's, unscreened. All electrons are taken to have one mean free path λ, which isn't calculated. Correlations that make electrons heavier are left out.", "These are the figures of the magnetic order that is given, and can change much with that order.", "The remaining notes are on the crystal's structure and ground state.", "Without a U, r²SCAN can turn an insulating oxide or halide with moments into a metal.", "r²SCAN can give a metal moments that are too large, or that the real one lacks, and can choose the wrong order."], "caution": "The crystal's structure or ground state is in some doubt; see the notes after the results.", "structure": {"cell": {"a": 5.173, "c": 9.505}, "sites": [["Ag", "2b", 0, 0, 0], ["Pd", "2c", "1/3", "2/3", 0.25], ["Te", "2d", "2/3", "1/3", 0.25], ["O", "12i", 0.0071, 0.3672, 0.6372]], "relaxed_in": "r²SCAN", "starting_structure": "a calculated one from the Alexandria database"}, "values": {"plasma_frequency_eV": 1.72, "rms_fermi_velocity_1e5_m_per_s": 2.08, "resistivity_times_mean_free_path_1e-16_ohm_m2": 37.7, "lowest_plasma_frequency_eV": 1.53, "highest_plasma_frequency_eV": 2.03, "resistivity_times_mean_free_path_along_best_axis_1e-16_ohm_m2": 28.0, "resistivity_times_mean_free_path_along_worst_axis_1e-16_ohm_m2": 45.7, "spin_polarisation_of_current_percent": -100}, "ground_state": {"method": "r²SCAN", "program": "dft", "energy_above_hull_meV_per_atom": 4, "magnetic_order": "ferromagnetic"}, "notes_on_the_results": {"notes": ["The plasma frequency is 1.53 eV in the ab plane and 2.03 along c, with a root mean square of 1.72.", "The resistivity times λ is 45.7 × 10⁻¹⁶ Ω m² in the ab plane and 28.0 along c, with a harmonic mean of 37.7.", "The mean plasma frequency is 0.04 eV for the majority spin and 1.72 eV for the minority spin, which add in squares. In these sums the two spins have 0.00 and 0.32 states per eV and atom. With one relaxation time, the current's spin polarisation is 100%, in favour of the minority spin.", "The remaining notes are on the crystal's structure and ground state.", "The Ag ions lie on a symmetry axis and, by a rough count from the net moment, may have their d level partly filled. Uniform strains that split it led to no clearly lower state, but no run started from a Jahn–Teller distortion that alternates from ion to ion. So r²SCAN could have missed a gap that needs such a distortion, or an order of the orbitals or charges."]}, "run_times": {"this_property": ["r²SCAN single point with band energies, 27 runs (18 atoms, 768 k-points, spin-polarised): from 32 s (bands at 50 k-points) to 79 s (bands at 498 k-points) on 16 vCPUs (AMD EPYC), summing to 27 min.", "BoltzTraP2, band interpolation and Boltzmann transport, 5 runs (18 atoms): from 3 s (8 bands, 50 irreducible k-points) to 29 s (9 bands, 2,118 irreducible k-points) on 4 vCPUs (Intel Xeon), summing to 49 s.", "BoltzTraP2, band interpolation and Boltzmann transport (18 atoms, 9 bands, 5,980 irreducible k-points): 2.5 min on 32 vCPUs (AMD EPYC).", "Together these used 8.6 vCPU-hours."]}}